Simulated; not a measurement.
{"formula": "ZnP2", "space_group": "P2_1/c", "property": "quasiparticle band gap", "method": {"name": "G₀W₀ from r²SCAN, without phonons or spin–orbit coupling, but for the values that name the coupling", "program": "dft", "known_error": "In our tests on 44 semiconductors without heavy atoms, none an oxide, G₀W₀ from r²SCAN missed the measured band gap by 0.15 eV on average, and was more often too wide."}, "notes": ["For the gap with spin–orbit coupling, each band edge is moved as the coupling moves it in r²SCAN.", "The DFT code gives the quasiparticle levels, and our own scripts extrapolate them in plane waves and k-points and interpolate them onto a denser mesh of k-points.", "Coordinates of k are in the reciprocal axes of the conventional cell."], "caution": "Some of these results are doubtful; see the notes after them.", "values": {"band_gap_eV": 1.57, "gap_type": "direct, or nearly so", "valence_top_at": "Γ", "conduction_bottom_at": "Γ", "least_direct_gap_eV": 1.57, "numerical_error_eV": 0.06, "quasiparticle_weight_at_valence_top": 0.77, "quasiparticle_weight_at_conduction_bottom": 0.78, "gap_between_the_same_states_in_r²SCAN_eV": 0.97, "gap_between_the_same_states_with_bare_exchange_eV": 6.4, "band_gap_with_spin_orbit_eV": 1.57, "least_direct_gap_with_spin_orbit_eV": 1.57}, "measured": ["The measured band gap is 1.6 eV, a direct gap, at an unstated temperature, from exciton absorption spectra, taken here to be of the form with space group P2_1/c (quoted by Yeshchenko et al., arXiv:cond-mat/0103388, 2001).", "A measured gap includes the effects of vibrations and of spin–orbit coupling, which usually narrow it, and an optical one is lower again by the exciton's binding. Where the gap is indirect, a value that isn't said to be direct or indirect may be the lowest direct gap.", "Measured: band gap 1.6 eV (beta, monoclinic, exciton optical spectroscopy).", "Measured: band gap 1.6 eV (black modification (type 2), single crystal, 2 K, from D exciton series, E perpendicular to c)."], "structure": {"cell": {"a": 8.811, "b": 7.264, "c": 7.533, "beta": 102.34}, "sites": [["Zn", "4e", 0.082, 0.2471, 0.3945], ["Zn", "4e", 0.3923, 0.5962, 0.2243], ["P", "4e", 0.0766, 0.744, 0.8948], ["P", "4e", 0.2351, 0.5191, 0.44], ["P", "4e", 0.242, 0.5157, 0.9282], ["P", "4e", 0.3756, 0.573, 0.7165]], "relaxed_in": "r²SCAN", "starting_structure": "a calculated one from the Materials Project"}, "ground_state": {"method": "r²SCAN", "program": "dft", "energy_above_hull_meV_per_atom": 0, "band_gap_eV": 0.97, "magnetic_order": "none"}, "notes_on_the_results": {"notes": ["Other k-points, in another valley or along a flat band, lie so near an edge in energy that whether the gap is direct is too close to tell. Taken at face value, the valence band is 0.03 eV lower at a point near k = (0, 0.33, 0) than at Γ.", "On 16 k-points, with the screening and the empty bands cut off at 100 eV, G₀W₀'s gap is an unconverged 1.48 eV. Extrapolating the mesh, from 8 and 16 points, changes that by +0.01 eV. Extrapolating the basis, by runs with harder PAW files and cutoffs of up to 260 eV on a coarser mesh, and by a remainder that is fitted to higher cutoffs in small cells, changes it by +0.08 eV. The numerical error is about ±0.06 eV, mostly from the basis.", "Spin–orbit coupling changes r²SCAN's gap by under 0.02 eV."]}, "run_times": {"this_property": ["G₀W₀@r²SCAN quasiparticle energies with their ground state, 3 runs (24 atoms): from 23 s (8 k-points, 1,157 bands, 100 eV screening cutoff) to 54 s (16 k-points, 1,157 bands, 100 eV screening cutoff) on 16 vCPUs (AMD EPYC), summing to 1.9 min.", "G₀W₀@r²SCAN quasiparticle energies with their ground state, 2 runs (24 atoms, 2 k-points): 40 s (1,157 bands, 100 eV screening cutoff) and 42 s (1,271 bands, 105 eV screening cutoff) on 4 vCPUs (AMD EPYC).", "G₀W₀@r²SCAN quasiparticle energies with their ground state (24 atoms, 2 k-points, 4,604 bands, 260 eV screening cutoff): 85 s on 60 vCPUs (Intel Xeon).", "r²SCAN single point with band energies (24 atoms, 54 k-points, bands at 2 k-points): 9 s on 16 vCPUs (AMD EPYC).", "r²SCAN+SOC single point with band energies (24 atoms, 36 k-points, with a search for the band edges over many further k-points): 28 s on 16 vCPUs (AMD EPYC).", "Together these used 2.2 vCPU-hours."]}}